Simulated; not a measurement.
{"formula": "Ag3InTiS4", "space_group": "P-43m", "property": "band gap", "method": {"name": "HSE06, without phonons or spin–orbit coupling, but for the values that name the coupling", "program": "dft", "known_error": "In our tests on nine compounds of Cu with an early transition metal, HSE06 was usually too wide, by 0.3 eV on average, and in two such oxides of Ag it was within 0.25."}, "values": {"band_gap_eV": 2.43, "gap_type": "indirect", "valence_top_at": "R", "conduction_bottom_at": "X", "least_direct_gap_eV": 2.81, "least_direct_gap_at": "X", "band_gap_with_spin_orbit_eV": 2.37}, "structure": {"cell": {"a": 6.078}, "sites": [["Ag", "3c", 0, 0.5, 0.5], ["In", "1a", 0, 0, 0], ["Ti", "1b", 0.5, 0.5, 0.5], ["S", "4e", 0.2812, 0.2812, 0.2812]], "relaxed_in": "r²SCAN+rVV10", "starting_structure": "a calculated one from the Open Quantum Materials Database"}, "ground_state": {"method": "r²SCAN+rVV10", "program": "dft", "energy_above_hull_meV_per_atom": 172, "band_gap_eV": 1.66, "magnetic_order": "none"}, "notes_on_the_results": {"notes": ["The gap with spin–orbit coupling is HSE06's, less the 0.06 eV that the coupling takes from the gap in r²SCAN on this structure."]}, "run_times": {"this_property": ["HSE06 single point with band energies (9 atoms, 54 k-points, bands at 2 k-points): 16 s on 16 vCPUs (AMD EPYC).", "r²SCAN single point, 2 runs (9 atoms): 6 s (54 k-points) and 9 s (256 k-points) on 4 vCPUs (AMD EPYC).", "r²SCAN single point with band energies, 2 runs (9 atoms, 54 k-points): 10 s (bands at 13 k-points) and 11 s (bands at 19 k-points) on 4 vCPUs (AMD EPYC).", "r²SCAN+SOC single point with band energies (9 atoms, 54 k-points, with a search for the band edges over many further k-points): 19 s on 16 vCPUs (AMD EPYC).", "Together these used 12 vCPU-minutes.", "Of these, the runs added for a study of the band edges with spin–orbit coupling (methods run: r²SCAN, r²SCAN+SOC) used 7.5 vCPU-minutes.", "A calculation may also rest on runs that weren't added for it."]}}